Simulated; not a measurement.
{"formula": "Hf2Ti3In3", "space_group": "Immm", "property": "electric field gradients and quadrupole couplings", "method": {"name": "r²SCAN", "program": "dft", "known_error": "In our tests on 74 crystals, none a known magnet or with a U, 83 quadrupole couplings lay typically 10% from the measured ones, but small ones can be far off, and in four salts with nearly degenerate d orbitals Fe's Mössbauer splittings were mostly 1.6 to 3 times too large."}, "notes": ["The gradients are for atoms at rest. Vzz is the tensor's principal value of largest size. A coupling is the size of eQVzz/h, for the isotope's tabulated quadrupole moment Q (Stone, IAEA, INDC(NDS)-0833, 2021). A site's number counts its element's sites in the structure's order.", "Spin–orbit coupling is left out, which can move the gradients at and beside Hf and In. In our tests it moved some heavy elements' by next to nothing, and Bi's in Bi₂Se₃ by over half.", "The gradients are those of the magnetic state, whose order, uneven filling of the orbitals or slight distortion can give a site a gradient or an asymmetry that the structure's symmetry forbids. Where it makes a site's atoms differ, the largest is given. An NQR line leaves out the hyperfine field of that order, which would split it.", "The remaining notes are on the crystal's structure and ground state.", "r²SCAN can give a metal moments that are too large, or that the real one lacks, and can choose the wrong order."], "caution": "Some of these results are doubtful; see the notes after them.", "values": {"sites": {"Hf": {"Vzz_1e21_V_per_m2": -2.86, "asymmetry": 0.56, "isotope": "177Hf", "quadrupole_coupling_size_MHz": 233, "highest_NQR_line_MHz": 48.3}, "Ti1": {"Vzz_1e21_V_per_m2": 1.53, "asymmetry": 0.74, "isotope": "49Ti", "quadrupole_coupling_size_MHz": 9.15, "highest_NQR_line_MHz": 1.85}, "Ti2": {"Vzz_1e21_V_per_m2": -3.33, "asymmetry": 0.34, "isotope": "49Ti", "quadrupole_coupling_size_MHz": 19.9, "highest_NQR_line_MHz": 4.22}, "In1": {"Vzz_1e21_V_per_m2": -16.1, "asymmetry": 0.28, "Vzz_axis": "along a", "isotope": "115In", "quadrupole_coupling_size_MHz": 301, "highest_NQR_line_MHz": 49.8}, "In2": {"Vzz_1e21_V_per_m2": -7.04, "asymmetry": 0.13, "Vzz_axis": "along a", "isotope": "115In", "quadrupole_coupling_size_MHz": 131, "highest_NQR_line_MHz": 21.9}}}, "structure": {"cell": {"a": 4.301, "b": 4.225, "c": 17.641}, "sites": [["Hf", "4i", 0, 0, 0.2459], ["Ti", "2a", 0, 0, 0], ["Ti", "4j", 0.5, 0, 0.3803], ["In", "2c", 0.5, 0.5, 0], ["In", "4j", 0.5, 0, 0.1243]], "relaxed_in": "r²SCAN", "starting_structure": "a calculated one from the Alexandria database"}, "ground_state": {"method": "r²SCAN", "program": "dft", "energy_above_hull_meV_per_atom": 13, "magnetic_order": "antiferromagnetic"}, "notes_on_the_results": {"notes": ["By Löwdin's projections, In1's p orbital along the axis of Vzz holds 1.06 electrons, and the two across it 0.74 each on average; In2's p orbital along the axis of Vzz holds 0.98 electrons, and the two across it 0.85 each on average. These counts move charge from anions to cations, so they compare only between sites with like neighbours, and to about 0.03 electron. In our tests such counts followed large changes of a gradient, but not always those of about 10%.", "At Hf, Ti1 and Ti2, a coarser mesh of k-points may change the gradient by up to a quarter, or by 0.04 × 10²¹ V/m² where it is small."]}, "run_times": {"this_property": ["r²SCAN single point with electric field gradients, 2 runs (16 atoms, spin-polarised): 70 s (288 k-points) and 1.7 min (648 k-points) on 16 vCPUs (AMD EPYC).", "r²SCAN single point (16 atoms, 288 k-points, spin-polarised): 82 s on 16 vCPUs (AMD EPYC).", "Together these used 68 vCPU-minutes."]}}